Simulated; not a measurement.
{"formula": "Rb3TbHo2O6", "space_group": "C2/m", "property": "electric field gradients and quadrupole couplings", "method": {"name": "r²SCAN", "program": "our DFT code", "known_error": "In our tests on 74 crystals, 83 quadrupole couplings of various elements lay typically 10% from the measured ones, and within 25% four times in five, though small ones can be far off."}, "notes": ["The gradients are for atoms at rest. Vzz is the tensor's principal value of largest size. A coupling is the size of eQVzz/h, for the isotope's tabulated quadrupole moment Q (Stone, IAEA, INDC(NDS)-0833, 2021). A site's number counts its element's sites in the structure's order.", "Any hyperfine field from the 4f moments of Tb and Ho is left out.", "The remaining notes are on the crystal's structure and ground state.", "Tb and Ho are calculated as trivalent, with their 4f electrons held in the core, so those moments and levels are left out. Their PAW files are pslibrary's, regenerated with an added f projector that was set by agreement with VASP.", "Tb's filled 4f level can really lie above the anions' bands, and narrow the gap greatly.", "The gap in r²SCAN is usually too narrow, unless a real 4f level lies inside it."], "values": {"sites": {"Rb1": {"Vzz_1e21_V_per_m2": -13.0, "asymmetry": 0.01, "Vzz_axis": "at 42° to its shortest bond (to O)", "isotope": "87Rb", "quadrupole_coupling_size_MHz": 41.8, "highest_NQR_line_MHz": 20.9}, "Rb2": {"Vzz_1e21_V_per_m2": -12.9, "asymmetry": 0.0, "Vzz_axis": "at 43° to its shortest bond (to O)", "isotope": "87Rb", "quadrupole_coupling_size_MHz": 41.8, "highest_NQR_line_MHz": 20.9}, "Tb": {"Vzz_1e21_V_per_m2": null}, "Ho": {"Vzz_1e21_V_per_m2": null}, "O1": {"Vzz_1e21_V_per_m2": 0.21, "asymmetry": 0.72, "isotope": "17O", "quadrupole_coupling_size_MHz": 0.132, "highest_NQR_line_MHz": 0.037}, "O2": {"Vzz_1e21_V_per_m2": 0.21, "asymmetry": 0.73, "isotope": "17O", "quadrupole_coupling_size_MHz": 0.13, "highest_NQR_line_MHz": 0.036}}}, "structure": {"cell": {"a": 6.012, "b": 10.413, "c": 6.807, "beta": 107.12}, "sites": [["Rb", "2a", 0, 0, 0], ["Rb", "4g", 0, 0.3332, 0], ["Tb", "2d", 0, 0.5, 0.5], ["Ho", "4h", 0, 0.1667, 0.5], ["O", "4i", 0.222, 0, 0.6755], ["O", "8j", 0.2267, 0.3318, 0.6755]], "relaxed_in": "r²SCAN", "starting_structure": "a calculated one from the Alexandria database"}, "ground_state": {"method": "r²SCAN", "program": "our DFT code", "energy_above_hull_meV_per_atom": 2, "magnetic_order_without_4f_moments": "none"}, "notes_on_the_results": {"notes": ["In 10²¹ V/m², Vzz comes out as +19.4 (asymmetry 0.00) at Tb and +18.4 (asymmetry 0.00) at Ho. That isn't given as a value, since the 4f electrons are frozen as a round shell, which leaves out their own gradient."]}, "run_times": {"this_property": ["Our DFT code, r²SCAN single point with electric field gradients (12 atoms, 180 k-points): 17 s on 4 vCPUs (Intel Xeon)."]}}